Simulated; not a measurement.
{"formula": "HfZr3Ti", "space_group": "Cmcm", "property": "relaxed structure and formation energy", "method": {"name": "r²SCAN", "program": "dft", "known_error": "On alloys and other crystals with few anions or none in our tests, it missed measured formation enthalpies by 0.05 eV per atom and volumes by 1.5% on average. Its competing phases and elements may have used any of our builds. Put on one zero, their energies agreed within 0.13 meV per atom in nine of ten, but about one magnetic run in fifty ended in another state."}, "notes": ["A learned potential took the relaxation's first steps, and DFT finished it. No distortion of lower symmetry was looked for, except any that an order of spins or orbitals brings, so the crystal may be unstable against one.", "The values with spin–orbit coupling rest on a further run, with no atom moved. All the others leave it out.", "The hull is built from a list of measured and predicted phases of these elements, in the same method. Most of those were relaxed by a learned potential and then loosely by DFT, which in a few left the potential's cell as it was.", "In our tests the cohesive energies of 22 transition metals missed by 0.4 eV per atom on average, and a compound carries its elements' errors in proportion.", "The states at the Fermi level are averaged over about 0.1 eV.", "A label such as Zr1 counts that element's sites, in the structure's order.", "The formation energy is relative to hcp Hf, ω-Zr (lower in r²SCAN than its usual form) and ω-Ti (lower in r²SCAN than its usual form).", "Our list of phases has no other structure of this formula, so none was compared."], "structure": {"cell": {"a": 4.788, "b": 14.696, "c": 6.221}, "sites": [["Hf", "4c", 0, 0.005, 0.25], ["Zr", "4c", 0, 0.7953, 0.25], ["Zr", "8f", 0, 0.3958, 0.4988], ["Ti", "4c", 0, 0.204, 0.25]], "relaxed_in": "r²SCAN", "before_relaxation": {"source": "a calculated one from the Alexandria database", "space_group": "Cmcm", "cell": {"a": 4.773, "b": 14.747, "c": 6.218}, "sites": [["Hf", "4c", 0, 0.0042, 0.25], ["Zr", "4c", 0, 0.7963, 0.25], ["Zr", "8f", 0, 0.3952, 0.5001], ["Ti", "4c", 0, 0.2017, 0.25]]}}, "values": {"formation_energy_eV_per_atom": 0.058, "energy_above_hull_meV_per_atom": 76, "cohesive_energy_eV_per_atom": 5.57, "band_gap_eV": 0.0, "states_at_fermi_level_per_eV_per_atom": 1.05, "unenhanced_sommerfeld_coefficient_mJ_per_K2_per_mol_of_atoms": 2.47, "density_g_per_cm3": 7.59, "volume_Å3_per_atom": 21.89, "magnetic_order": "none", "formation_energy_with_spin_orbit_eV_per_atom": 0.055, "band_gap_with_spin_orbit_eV": 0.0, "states_at_fermi_level_with_spin_orbit_per_eV_per_atom": 1.06, "dimensions_of_bonding": 3, "is_polar": false, "nearest_neighbours_Å": {"Zr–Ti": 2.74, "Hf–Ti": 2.93, "Zr–Zr": 3.06}, "neighbours": {"Hf": "1 Ti at 2.93 Å, 9 Zr (1 at 3.08, 4 at 3.21 and 4 at 3.27 Å) and 2 Hf at 3.11 Å [cuboctahedron]", "Zr1": "4 Ti (2 at 2.74 and 2 at 3.11 Å, the nearest two 121° apart), 1 Hf at 3.08 Å and 6 Zr at 3.21 Å", "Zr2": "6 Zr at 3.06 to 3.21 Å, 4 Hf (2 at 3.21 and 2 at 3.27 Å) and 3 Ti (2 at 3.21 and 1 at 3.22 Å)", "Ti": "10 Zr (2 at 2.74 and 8 at 3.11 to 3.22 Å) and 1 Hf at 2.93 Å"}, "lowest_mixture_of_other_formulas": [{"formula": "HfZr2", "space_group": "P6/mmm", "share_of_atoms": 0.6, "formation_energy_eV_per_atom": -0.03, "structure_is_from": "OQMD"}, {"formula": "Ti", "share_of_atoms": 0.2}, {"formula": "Zr", "share_of_atoms": 0.2}], "energy_above_that_mixture_meV_per_atom": 76}, "notes_on_the_results": {"notes": ["No lower state came from starting with parallel or opposed spins."]}, "run_times": {"relaxation_and_ground_state": ["The learned potential PET-MAD, first guess at the structure, which DFT may not use (10 atoms): 10 s on 4 vCPUs (AMD EPYC).", "r²SCAN single point, 16 runs (10 atoms): from 11 s (192 k-points, light settings) to 56 s (144 k-points, spin-polarised, light settings) on 4 vCPUs, summing to 7.2 min.", "r²SCAN single point, 5 runs (spin-polarised, light settings): from 31 s (10 atoms, 144 k-points) to 75 s (20 atoms, 96 k-points) on 16 vCPUs (Intel Xeon), summing to 4.4 min.", "r²SCAN relaxation, 2 runs (10 atoms): 17 s (162 k-points, 6 steps) and 29 s (384 k-points, 5 steps) on 16 vCPUs (Intel Xeon).", "r²SCAN single point with band energies (10 atoms, 192 k-points, bands at 214 k-points): 22 s on 16 vCPUs (Intel Xeon).", "r²SCAN single point with density of states (10 atoms, 100 k-points, 800-point k-mesh for the density of states): 15 s on 16 vCPUs (Intel Xeon).", "r²SCAN+SOC single point with density of states (10 atoms, 100 k-points, 800-point k-mesh for the density of states): 52 s on 16 vCPUs (Intel Xeon).", "Together these used 2.3 vCPU-hours."]}}